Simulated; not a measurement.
{"formula": "Nd2ScSi2", "space_group": "P4/mbm", "property": "Bader charges", "method": {"name": "r²SCAN, with Bader's analysis of the density", "program": "our DFT code", "known_error": "In our tests on ten compounds of lanthanides with 4f in the core, our DFT code's charge on the lanthanide was 0.03 to 0.08 e higher than VASP's, and no other element's differed by more."}, "notes": ["A Bader charge is not an oxidation state: in a salt it's usually smaller, and in an alloy it also counts how the atoms share the space.", "Our own script averages the atoms' charges, and gives any maximum of the density on a bond between two like atoms of a non-metal or metalloid to those atoms.", "Electrons between the atoms, as in an electride, count as an atom's unless the density has a maximum there.", "The remaining notes are on the crystal's structure and ground state.", "Nd is calculated as trivalent, with its 4f electrons held in the core, so their moment and levels are left out. Its PAW file is pslibrary's, regenerated with an added f projector that was set by agreement with VASP."], "caution": "The crystal's structure or ground state is in some doubt; see the notes after the results.", "structure": {"cell": {"a": 7.391, "c": 4.428}, "sites": [["Nd", "4g", 0.1773, 0.6773, 0], ["Sc", "2b", 0, 0, 0.5], ["Si", "4h", 0.3822, 0.8822, 0.5]], "relaxed_in": "r²SCAN", "starting_structure": "a calculated one from the Materials Project"}, "values": {"mean_charges_e": {"Nd": 1.22, "Sc": 0.95, "Si": -1.7}, "mean_basin_volumes_Å3": {"Nd": 22.5, "Sc": 18.7, "Si": 28.6}}, "ground_state": {"method": "r²SCAN", "program": "our DFT code", "energy_above_hull_meV_per_atom": 0, "magnetic_order_without_4f_moments": "ferromagnetic"}, "notes_on_the_results": {"notes": ["The remaining notes are on the crystal's structure and ground state.", "DFT often gives a metal weak moments, outside its 4f shells, that the real one lacks, so this one's may not be real."]}, "run_times": {"this_property": ["Our DFT code, r²SCAN single point with Bader charges (10 atoms, 350 k-points, spin-polarised): 20 s on 16 vCPUs (AMD EPYC)."]}}